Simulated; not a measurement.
{"formula": "NiMn2O4", "space_group": "P1", "property": "relaxed structure and formation energy", "method": {"name": "r²SCAN+U (U = 2.4 eV on Ni and 1.7 eV on Mn)", "program": "dft", "known_error": "On oxides and halides with a U in our tests, it missed measured formation enthalpies by 0.03 eV per atom and volumes by 1% on average. Its competing phases and elements may have used any of our builds. Put on one zero, their energies agreed within 0.13 meV per atom in nine of ten, but about one magnetic run in fifty ended in another state."}, "notes": ["A learned potential took the relaxation's first steps, and DFT finished it. No distortion of lower symmetry was looked for, except any that an order of spins or orbitals brings, so the crystal may be unstable against one.", "The hull is built from a list of measured and predicted phases of these elements, in the same method. Most of those were relaxed by a learned potential and then loosely by DFT, which in a few left the potential's cell as it was.", "The energies of the metals with a U, and of O₂, F₂ and Cl₂, each have a shift that is fitted to measured formation enthalpies.", "A label such as Ni1 counts that element's sites, in the structure's order.", "The formation energy is relative to Ni's fitted energy, Mn's fitted energy and O₂'s fitted energy.", "In our tests on oxides, the gap in r²SCAN with a U missed measured ones by 0.5 eV on average, and was about as often too wide as too narrow.", "r²SCAN+U can choose the wrong magnetic order, or give one to a crystal that really has none.", "With a U, an order of the d orbitals can distort a crystal far more than it really does."], "caution": "Some of these results are doubtful; see the notes after them.", "structure": {"cell": {"a": 5.929, "b": 5.96, "c": 10.228, "alpha": 73.63, "beta": 73.64, "gamma": 60.81}, "sites": [["Ni", "1a", 0, 0, 0], ["Ni", "1a", 0.0714, 0.0625, 0.3115], ["Ni", "1a", 0.5744, 0.5644, 0.8144], ["Ni", "1a", 0.8356, 0.8008, 0.5625], ["Mn", "1a", 0.0706, 0.5629, 0.8141], ["Mn", "1a", 0.0722, 0.5663, 0.311], ["Mn", "1a", 0.1527, 0.1259, 0.6245], ["Mn", "1a", 0.3104, 0.3251, 0.0634], ["Mn", "1a", 0.5102, 0.4829, 0.5021], ["Mn", "1a", 0.5764, 0.0609, 0.3129], ["Mn", "1a", 0.5784, 0.0599, 0.8129], ["Mn", "1a", 0.6344, 0.6432, 0.1252], ["O", "1a", 0.1761, 0.2306, 0.948], ["O", "1a", 0.1805, 0.6917, 0.4193], ["O", "1a", 0.1977, 0.6534, 0.9394], ["O", "1a", 0.2128, 0.2138, 0.4138], ["O", "1a", 0.4067, 0.4528, 0.1803], ["O", "1a", 0.4273, 0.4198, 0.7141], ["O", "1a", 0.4276, 0.9956, 0.1858], ["O", "1a", 0.4879, 0.925, 0.6984], ["O", "1a", 0.6475, 0.2025, 0.9431], ["O", "1a", 0.7119, 0.1482, 0.4274], ["O", "1a", 0.7185, 0.7047, 0.9176], ["O", "1a", 0.7402, 0.6682, 0.4266], ["O", "1a", 0.9335, 0.9163, 0.203], ["O", "1a", 0.9457, 0.4559, 0.7049], ["O", "1a", 0.9742, 0.8908, 0.6971], ["O", "1a", 0.9842, 0.4295, 0.1903]], "relaxed_in": "r²SCAN+U (U = 2.4 eV on Ni and 1.7 eV on Mn)", "before_relaxation": {"source": "a calculated one from the Materials Project", "space_group": "Cm", "cell": {"a": 10.34, "b": 6.094, "c": 10.331, "beta": 108.75}, "sites": [["Ni", "2a", 0, 0, 0], ["Ni", "2a", 0.0718, 0, 0.6856], ["Ni", "2a", 0.2494, 0, 0.252], ["Ni", "2a", 0.4994, 0, 0.5016], ["Mn", "2a", 0.4334, 0, 0.8149], ["Mn", "2a", 0.569, 0, 0.1891], ["Mn", "2a", 0.7524, 0, 0.7496], ["Mn", "2a", 0.9304, 0, 0.3146], ["Mn", "4b", 0.2479, 0.2467, 0.0006], ["Mn", "4b", 0.2518, 0.2479, 0.5013], ["O", "2a", 0.1379, 0, 0.3879], ["O", "2a", 0.1392, 0, 0.8904], ["O", "2a", 0.36, 0, 0.6084], ["O", "2a", 0.361, 0, 0.111], ["O", "2a", 0.6427, 0, 0.8815], ["O", "2a", 0.6436, 0, 0.3994], ["O", "2a", 0.8551, 0, 0.1038], ["O", "2a", 0.8689, 0, 0.6273], ["O", "4b", 0.1335, 0.2297, 0.1128], ["O", "4b", 0.1411, 0.2788, 0.6268], ["O", "4b", 0.359, 0.2772, 0.878], ["O", "4b", 0.3631, 0.2281, 0.3882]]}}, "values": {"formation_energy_eV_per_atom": -1.779, "energy_above_hull_meV_per_atom": 28, "band_gap_eV": 0.47, "gap_is_direct": false, "least_direct_gap_eV": 0.8, "density_g_per_cm3": 5.18, "volume_Å3_per_atom": 10.65, "magnetic_order": "ferrimagnetic", "kind_of_order_is_decided_in_this_method": true, "net_moment_μB_per_formula_unit": 6.0, "dimensions_of_bonding": 3, "is_polar": true, "nearest_neighbours_Å": {"Mn–O": 1.88, "Ni–O": 1.97}, "neighbours": {"Ni1": "4 O at 1.97 to 2.00 Å [NiO₄ tetrahedron, angles 104 to 118°]", "Ni2, Ni3 and Ni4": "6 O at 2.02 to 2.13 Å [NiO₆ octahedron, angles 79 to 101°]", "Mn1, Mn2 and Mn4": "6 O at 1.88 to 1.98 Å [MnO₆ octahedron, angles 81 to 96°]", "Mn3, Mn5 and Mn8": "4 O at 1.99 to 2.05 Å [MnO₄ tetrahedron, angles 104 to 113°]", "Mn6 and Mn7": "6 O at 1.89 to 2.28 Å [MnO₆ octahedron, uneven bonds, angles 78 to 103°]", "O1": "3 Mn (1 at 1.92, 1 at 1.98 and 1 at 2.28 Å) and 1 Ni at 1.98 Å", "O2, O8, O9, O10 and O14": "2 Mn at 1.88 to 2.01 Å and 2 Ni at 2.00 to 2.09 Å", "O3 and O13": "2 Mn at 1.92 to 1.98 Å and 2 Ni at 1.97 to 2.13 Å", "O4, O6, O7, O11 and O16": "3 Mn at 1.92 to 2.05 Å and 1 Ni at 2.05 to 2.09 Å", "O5": "4 Mn at 1.91 to 2.24 Å", "O12 and O15": "3 Mn at 1.89 to 2.17 Å and 1 Ni at 2.08 to 2.09 Å"}, "shortest_distances_of_other_pairs_Å": {"Mn–Mn": 2.92, "Ni–Mn": 2.93, "Ni–Ni": 2.97}, "lowest_mixture_of_other_formulas": [{"formula": "Mn3O4", "space_group": "I4_1/amd", "share_of_atoms": 0.5, "formation_energy_eV_per_atom": -2.061}, {"formula": "NiMnO3", "space_group": "R-3", "share_of_atoms": 0.357, "formation_energy_eV_per_atom": -1.655, "structure_is_from": "the Materials Project"}, {"formula": "NiO", "space_group": "Fm-3m", "share_of_atoms": 0.143, "formation_energy_eV_per_atom": -1.234, "structure_is_from": "the Materials Project"}], "energy_above_that_mixture_meV_per_atom": 19}, "measured": ["Measured on NiMn2O4 (spinel, Fd-3m): saturation moment per atom 0.25 μB.", "Measured on NiMn2O4 (phase not stated): saturation moment per atom 0.25 μB (4.2 K, cation distribution parameter y = 0.93).", "Measured on NiMn2O4 (Fd-3m): saturation moment per atom 0.0943 μB (cation distribution parameter y = 0.80).", "Measured on Mn2NiO4 (Fd-3m): volume 10.77 Å³/atom (diffraction)."], "notes_on_the_results": {"notes": ["The crystal's relaxation began in space group Cm with 28 atoms in the primitive cell, and didn't keep that symmetry.", "Through its 4 to 6 O, each Ni shares edges with 0 to 2 Ni and 0 to 5 Mn, and corners with 0 to 3 Ni (Ni–O–Ni 116 to 118°) and 4 to 9 Mn. Through its 4 to 6 O, each Mn shares edges with 0 to 3 Ni and 0 to 4 Mn, and corners with 1 to 6 Ni and 3 to 9 Mn (Mn–O–Mn 114 to 132°).", "The crystal lies 28 meV per atom above another structure of this formula, one built by analogy with a form of NiAl₂O₄, in space group P4_122. That structure has a formation energy of −1.807 eV per atom and 10.7 Å³ per atom, and is listed with 28 atoms in its primitive cell. On its own mesh of k-points, that structure's gap is 1.2 eV in r²SCAN+U (a full calculation may find another magnetic order, and a gap that differs by about 1 eV).", "Occupations of the d shells' natural orbitals, out of 1 for each spin, with U = 1.7 eV on Mn and 2.4 eV on Ni: Ni2, majority 1.00 × 3, 0.99 × 2 and minority 1.00, 0.99 × 2, 0.17, 0.15; Ni1, majority 1.00 × 2, 0.99 × 3 and minority 0.99 × 2, 0.98, 0.14, 0.12; Ni4, majority 1.00 × 3, 0.99 × 2 and minority 1.00, 0.99 × 2, 0.17, 0.15; Ni3, majority 1.00 × 3, 0.99 × 2 and minority 1.00, 0.99 × 2, 0.16, 0.15. Other sites are left out.", "The electrons with a U may settle in several states, and this is the lowest that a search found in this cell. The orbitals with a U have less symmetry than the starting structure, and the atoms were free to follow.", "The band gap is indirect, from Γ to the zone-boundary point k = (0, 0.5, 0.5). Both edges of the gap belong to the majority spin. The least direct gap within one spin lies at the zone-boundary point k = (0.5, 0.5, 0.5). Here k is in the reciprocal axes of the conventional cell."]}, "run_times": {"relaxation_and_ground_state": ["The learned potential PET-OMat, first guess at the structure, which DFT may not use (28 atoms): 11 s on 4 vCPUs (Intel Xeon).", "r²SCAN+U single point, 126 runs (spin-polarised): from 13 s (28 atoms, 24 k-points, light settings) to 5.4 min (28 atoms, 140 k-points) on 16 vCPUs, summing to 80 min.", "r²SCAN+U search for the lowest filling of the orbitals, 3 runs (28 atoms, spin-polarised, light settings): from 2.9 min (12 k-points) to 8.5 min (15 k-points) on 4 vCPUs, summing to 17 min.", "r²SCAN+U relaxation, 13 runs (spin-polarised): from 84 s (28 atoms, 147 k-points, 7 steps) to 5.0 min (28 atoms, 147 k-points, 12 steps) on 16 vCPUs, summing to 36 min.", "r²SCAN+U single point with band energies, 3 runs (28 atoms, 140 k-points, spin-polarised): from 85 s (bands at 30 k-points) to 3.1 min (bands at 276 k-points) on 16 vCPUs (AMD EPYC), summing to 6.2 min.", "Together these used 34 vCPU-hours."]}}